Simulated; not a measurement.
{"step": "Ni(CO)4* → Ni(CO)3* + CO*", "covered_by": "Ni*, 21 in the cell, or 22.4 a nm²", "face": "NiAl(110)", "about": "Part of a network of reactions for the thermal atomic layer deposition of NiAl on itself. The slab was cut from the crystal at rev-vdW-DF2's lattice (a = 2.881 Å), and is 6.2 Å thick, with its lowest 50% of atoms held and Al and Ni outermost. In rev-vdW-DF2 it had the lowest surface energy of 8 endings of 5 low-index faces that aren't polar, each in its smallest cell, at chemical potentials midway between those of the film's equilibria with its two neighbouring solids. In rev-vdW-DF2's tests of this slab with Cl, CO and an adatom, a finer k-mesh than the energies' moved an energy of adsorption by up to 0.02 eV (1.2%), a wider cell (where the site was the same) by 0.01 eV (1.1%), and more held layers by 0.04 eV (2.9%), where the percentages are of those energies' mean size.", "method": "Plane-wave PAW DFT in our DFT code. rev-vdW-DF2 made the structures and vibrations, from starts that learned potentials proposed, and r²SCAN+rVV10, optB88-vdW and RPBE are single points on those structures. optB88-vdW is close kin to rev-vdW-DF2, so their agreement shows little. RPBE has no dispersion, so it binds large fragments too weakly, to the slab and to each other. A star marks what is adsorbed. Energies are electronic, with no zero-point energy unless they say so. PET-MAD ran with D3 dispersion. The slab is Al32Ni32, with its lowest 32 atoms held, in a cell of 0.94 nm² by 27.5 Å, with a dipole correction. Its k-mesh is 2×2 shifted for structures and 3×3 for energies, which are extrapolated from a Gaussian smearing of 0.2 eV. Each energy had a search for lower electronic states. rev-vdW-DF2's also tested for a magnet, and the other methods have spin only where it found one. But r²SCAN+rVV10, which favours magnets, was tried with spin on this layer in any case. In a bond or a structure the slab's atoms are marked (s) and the layer's (l), and z is from the slab's highest atom under the layer alone. Atoms count as bonded within 1.22 times the sum of their covalent radii plus 0.1 Å, and hollows of different stacking aren't told apart. Wavenumbers are with the slab held still, so by the reduced mass the stretch of a bond to one of its atoms is too low, by up to about half where that atom is much the lighter. The layer is held still too, so the stretch of a heavy atom's bond to one of its light atoms can be several times too low. The layer serves as the surface. Its atoms stay near their places in the lowest arrangement found in which all touch the slab, and none of the slab's moves by over about 1.8 Å. Each energy is taken against that layer alone. Whatever the equation names is added to the whole layer. Whether such a layer would form, or last at a process's temperature, isn't tested here. Each reactant and product is at its lowest found, in a cell of its own with the whole layer.", "the_layer_alone_in_rev-vdW-DF2": {"copies_by_their_bonds": {"Ni to 1 Al and 1 Ni": 8, "Ni to 2 Al and 1 Ni": 6, "Ni to 1 Al": 4, "Ni to 2 Al and 2 Ni": 2, "Ni to 1 Ni": 1}, "contacts_of_bonding_length_between_copies": {"Ni–Ni": 63}}, "search": "The learned potential PET-MAD began 18 scans and 40 guesses with the bonds half made, and refined the lowest. DFT tried 3 of its lowest paths, and a lower one may exist. Moves between sites are taken to be faster than the step.", "known_errors": ["Against 15 barriers of small molecules on Ru, Rh, Ir and NiAl, derived from measurements (three are those of functionals that match molecular beams, one of them RPBE), the mean absolute error was 0.41 eV (46% of the mean size) in rev-vdW-DF2, 0.50 (55%) in r²SCAN+rVV10, 0.35 (39%) in optB88-vdW and 0.16 (18%) in RPBE. On average rev-vdW-DF2 put the 7 from the gas 0.56 eV (77%) too low, the 5 splittings on the surface 0.29 eV (31%) too low and the 3 recombinations 0.28 eV (22%) too high. In rev-vdW-DF2, 29 differences between them of over 0.2 eV (0.87 on average) were 58% off, and 86% had the right sign. So rev-vdW-DF2 missed our pass mark (0.2 eV and 25%, with differences under 50% off and 85% right in sign). RPBE met it. Trends between faces are barely tested. No measured case had a halogen, a precursor or a large ligand, or was on Mo or a silicide.", "In all 26 whole reactions that were checked against tabulated enthalpies (of metal halides, carbonyls and RuO₄), all four methods put the way from the gaseous precursor to the film too far uphill, by a mean 1.6 to 1.9 eV a molecule (47% to 57% of the mean size). Their spread doesn't show this error, and how it's shared among the steps is unknown.", "That check is of clean faces. Among spectators only two values were checked, water's binding among O on Ru and CO's barrier to burning among O on Rh (with 0.44 of a layer, against the measured 0.5), and the mean absolute error was 0.18 eV (20% of the mean size) in rev-vdW-DF2, 0.33 (37%) in r²SCAN+rVV10, 0.18 (21%) in optB88-vdW and 0.27 (30%) in RPBE. These are too few for a pass.", "A lower arrangement may exist. A fragment that is no step's reactant has seldom had such a start.", "Of 161 random states and tops on covered faces, a search twice as long from another seed found one lower by over 0.1 eV for 29 (18%), by 1.12 eV at most, and only a higher one for 25. It found one for 1 of the 2 that had none.", "In 14 random cases with no spin in the narrower cells, VASP's r²SCAN+rVV10 gave the saddles' heights over their two ends within 0.008 eV of this program's on average (1.0% of their mean size), and 0.04 eV at worst."], "outcome": "The top is a saddle that was converged on DFT's forces, with a negative curvature along its mode. DFT relaxations from its two sides gave the structures before and after it. Those could stop at 0.05 eV/Å, so either may be a shelf and no true minimum.", "top_above_the_reactants_eV": {"covered": {"r²SCAN+rVV10": 0.15, "optB88-vdW": 0.46, "RPBE": 0.7}, "clean": {"rev-vdW-DF2": 0.0, "r²SCAN+rVV10": 0.0, "optB88-vdW": 0.0, "RPBE": 0.0}}, "top_above_the_free_molecule_eV": {"covered": {"r²SCAN+rVV10": -2.96, "optB88-vdW": -2.27, "RPBE": -0.81, "signs": "agree"}, "clean": {"rev-vdW-DF2": -1.73, "r²SCAN+rVV10": -2.12, "optB88-vdW": -1.66, "RPBE": -0.39}}, "rise_of_the_top_from_the_clean_face_eV": {"r²SCAN+rVV10": -0.84, "optB88-vdW": -0.61, "RPBE": -0.41, "signs": "agree"}, "rates": {"about": "By transition-state theory, at kT/h over the highest in free energy of the top and the two sides, with no tunnelling, diffusion or count of equivalent paths. Where two fragments meet, a constant is per site, and is to be multiplied by both coverages. The adsorbate's atoms vibrate harmonically on a rigid slab, with imaginary modes and those under 50 cm⁻¹ raised to that, which understates the entropy of what is loosely bound. They leave out the layer's own vibrations and the entropy of its arrangements. The products apart have no energy here, so no rise to them is counted.", "°C": [200, 300, 400], "forward": {"rev-vdW-DF2_zero_point_change_to_the_top_eV": -0.02, "rev-vdW-DF2_prefactor_over_the_top_at_300_°C_per_s": "3.8e+12", "log10_rate_constant_per_s": {"rev-vdW-DF2": [9.0, 9.7, 10.1], "r²SCAN+rVV10": [11.1, 11.4, 11.6], "optB88-vdW": [7.9, 8.7, 9.3], "RPBE": [5.3, 6.6, 7.5], "range": [5.8, 4.8, 4.1], "range_without_RPBE": [3.2, 2.7, 2.3]}}, "from_the_gas": {"about": "Of an ideal gas that is trapped at every collision, and then either leaves or takes this step, on 15 sites a nm².", "collisions_per_site_and_s_at_10_Pa": [6200.0, 5600.0, 5200.0], "log10_chance_per_collision": {"rev-vdW-DF2": [0.0, 0.0, 0.0], "r²SCAN+rVV10": [0.0, 0.0, 0.0], "optB88-vdW": [0.0, 0.0, 0.0], "RPBE": [0.0, 0.0, -0.1], "range": [0.0, 0.0, 0.1], "range_without_RPBE": [0.0, 0.0, 0.0]}}}, "in_rev-vdW-DF2": {"apart": {"Ni(CO)4*": "Ni to 4 Ni; C to 1 Ni; C to 4 Ni; O to 1 Ni; C to 3 Ni"}, "along_the_path": {"before": {"parting_Ni1–C8_Å": 2.16, "bonded": "Ni to 4 Ni; C to 1 Ni; C to 4 Ni; O to 1 Ni; C to 3 Ni"}, "top": {"eV_against_the_top_on_the_structures_mesh": 0.0, "parting_Ni1–C8_Å": 2.62, "bonded": "Ni to 4 Ni; C to 1 Ni; O to 1 Ni (×2); C to 3 Ni (×2)"}, "after": {"eV_against_the_top_on_the_structures_mesh": -0.09, "parting_Ni1–C8_Å": 2.83, "bonded": "Ni to 3 Ni; C to 1 Ni; C to 3 Ni (×2); O to 1 Ni"}}, "at_the_top": {"bonds_to_the_slab_Å": {"Ni1–Ni(l)": [2.46, 2.47, 2.58, 2.75], "C2–Ni(l)": [1.81], "O3–Ni(l)": [2.18], "C6–Ni(l)": [1.92, 1.92, 2.05], "O7–Ni(l)": [2.0], "C8–Ni(l)": [1.86, 1.89, 2.32]}, "own_bonds_Å": {"Ni1–C2": 1.89, "C2–O3": 1.2, "Ni1–C4": 1.79, "C4–O5": 1.15, "Ni1–C6": 2.08, "C6–O7": 1.25, "C8–O9": 1.19}, "bader_charge_e": -1.12, "bader_charges_e": {"Ni1": 0.49, "O3": -1.09, "C4": 0.99, "O5": -1.08, "C6": 0.36, "O7": -1.04, "C8": 0.63, "O9": -1.06}, "work_function_eV": {"the_layer_alone": 5.3, "with_it": 5.52}, "wavenumbers_cm-1": "126i 45 52 71 83 114 144 172 175 190 206 222 275 327 333 349 363 386 393 404 442 474 541 1385 1667 1712 2063", "moment_of_the_cell_μB": {"the_layer_alone": 1.3, "with_it": 0}, "structure_Å": "Ni1 0.00 0.00 4.08; C2 -0.56 1.80 4.01; O3 -0.55 2.84 4.61; C4 0.17 -0.27 5.84; O5 0.28 -0.40 6.97; C6 1.84 -0.76 3.48; O7 2.77 -0.27 4.16; C8 -1.45 -2.03 3.27; O9 -1.84 -2.13 4.39; Ni(l) -0.93 1.40 2.28; Ni(l) 0.87 -2.26 2.78; Ni(l) 1.11 -0.02 1.87; Ni(l) -1.04 -0.83 1.88; Ni(l) -0.77 3.79 2.66; Ni(l) 2.94 -1.41 1.88; Ni(l) 3.27 0.90 2.62; Ni(l) -1.17 -3.14 1.81; Ni(l) -3.10 -1.80 1.65"}}, "notes": ["The clean face's top is no saddle."], "doubts": ["Some of these results are doubtful; see the notes after them."], "notes_on_the_results": {"doubts": ["Ni(CO)4* moves an atom of the slab or the layer by 1.16 Å, so it doesn't simply lie on the face as that was cut.", "Ni(CO)4* has a moment in r²SCAN+rVV10 that differs from rev-vdW-DF2's by over 2 μB, so that energy may include the slab's own magnetism.", "In rev-vdW-DF2 2 of 5 starts of Ni(CO)4* didn't stay as they were. The lowest of those became Ni(CO)2* + 2 CO*, 1.02 eV below the given state, which may be short-lived.", "On PET-MAD 74 of 112 starts of Ni(CO)4* broke up, so it may split as it lands. Its state is only the lowest that stayed whole.", "The top has a moment in r²SCAN+rVV10 that differs from rev-vdW-DF2's by over 2 μB, so that energy may include the slab's own magnetism.", "The layer alone has a moment in r²SCAN+rVV10 and RPBE that differs from rev-vdW-DF2's by over 2 μB, so that energy may include the slab's own magnetism.", "The layer alone had the program's warning on its electronic state: unconfirmed state."]}, "run_times": ["a search for a fragment's layers with the learned potential PET-MAD (86 atoms): 1,406 s on 16 vCPUs (AMD EPYC).", "anneals by molecular dynamics, and relaxations with a learned potential, and not DFT (85 atoms): 86 s on one shared H100.", "relaxations with a learned potential, and not DFT (85 atoms): 1 s on one shared H100.", "rev-vdW-DF2 relaxation of a slab in our DFT code, 5 runs (85 atoms): 142 to 276 s each on 16 vCPUs (AMD EPYC).", "rev-vdW-DF2 single point on a slab in our DFT code, with a search for lower electronic states, 4 runs (85 to 94 atoms): 185 to 1,014 s each on 16 vCPUs (AMD EPYC, Intel Xeon).", "a search for a fragment's poses with the learned potential PET-MAD (94 atoms): 2,576 s on 16 vCPUs (AMD EPYC).", "a search for a step's saddles with the learned potential PET-MAD (94 atoms): 2,752 s on 16 vCPUs (AMD EPYC).", "rev-vdW-DF2 search for a saddle and its ends in our DFT code, with the learned potential PET-MAD choosing the steps (94 atoms): 1,471 s on 16 vCPUs (Intel Xeon).", "r²SCAN+rVV10 single point on a slab in our DFT code, with a search for lower electronic states, 3 runs (85 to 94 atoms): 242 to 2,721 s each on 16 vCPUs (AMD EPYC, Intel Xeon).", "optB88-vdW single point on a slab in our DFT code, with a search for lower electronic states, 2 runs (85 to 94 atoms): 108 to 2,156 s each on 16 vCPUs (AMD EPYC, Intel Xeon).", "RPBE single point on a slab in our DFT code, with a search for lower electronic states, 2 runs (85 to 94 atoms): 75 to 1,412 s each on 16 vCPUs (AMD EPYC, Intel Xeon).", "rev-vdW-DF2 force constants of an adsorbate by finite differences in our DFT code, 2 runs (94 atoms): 541 to 2,110 s each on 16 vCPUs (AMD EPYC, Intel Xeon)."]}